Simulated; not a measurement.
{"material": "amorphous SiO₂/largely crystalline HfO₂ with an oxide layer of 50% Lu and 50% Mg", "family": "dipole layers between amorphous silica and largely crystalline hafnia", "design": {"dopant": "Mg", "codopant": "Lu", "share": 50}, "added_cations_1e14_per_cm2": {"Lu": 3.63, "Mg": 3.63}, "method": "Learned potentials made this structure. NEP89 quenched the two films, and PET-MAD relaxed them, and then, with every mass set to 25 u, melted the middle of the stack at 5000 K, held it at 3200 K for 4.5 ps, cooled it to 1400 K in 9 ps and then to 100 K, and relaxed it. r²SCAN at 500 eV (PAW, Γ point, dipole correction) then relaxed it for up to 12 steps, towards 0.12 eV/Å. Atoms tagged 0 stayed where the potentials put them, and those tagged 2 moved as one body. The undoped stacks' and crystalline oxides' values were calculated beforehand in the DFT code, with the same PAW files. A threshold shift is the vacuum step of a blank, which is the same stack with a layer of HfO₂, less this stack's.", "check_against_measurements": "This method missed its check: for six elements, differences between mean shifts were 0.32 V off, where 0.25 was allowed and predicting no change gives 0.44. That supports a large change's direction, and not its size. The other quantities are unchecked. No measured shift was compared for Lu.", "limits": "There is no silicon channel, gate metal or fixed charge, and the layer was put at the interface by hand. The potentials have no explicit long-range electrostatics. PET-MAD's energies favour large dipoles more than r²SCAN's do, so it probably exaggerates differences between layers. The slab's free faces can set its gap. The melt's height is fixed by an assumed volume for each oxide, which the added thickness mostly repeats.", "note": "This is one small glass. Its step scatters from glass to glass by 0.6 to 1.2 V, depending on the layer, so only the mean of many is a prediction. A state's shares are as the DFT code divides it among the atoms, and another division would give other shares.", "zero_of_the_shifts": "The blank only adds HfO₂ to HfO₂, which should shift nothing, yet its vacuum step lies 0.26 ± 0.05 V from that of the stack with no layer, for an unknown cause. So the zero of these shifts is unsure by about that much, and those from the blank were mostly more negative than the measured ones.", "threshold_shift_of_all_cells_V": {"mean": -0.289, "standard_error": 0.077, "cells": 128, "mean_from_the_stack_with_no_layer": -0.025}, "r2SCAN": {"vacuum_step_hafnia_less_silica_eV": -2.03, "slab_gap_eV": 3.863, "highest_filled_state_shares": {"Si": 0.04, "O": 0.94, "Hf": 0.0, "Lu": 0.0, "Mg": 0.01}, "lowest_empty_state_shares": {"Si": 0.0, "O": 0.39, "Hf": 0.61, "Lu": 0.0, "Mg": 0.0}, "threshold_shift_V": 0.634, "largest_force_left_eV_per_angstrom": 0.049, "dopants": {"Lu": {"effective_coordination_number": 5.38, "oxygen_bond_angstrom": 2.226, "share_of_its_oxygens_on_Si": 0.45, "share_of_its_oxygens_on_Hf": 0.73}, "Mg": {"effective_coordination_number": 4.16, "oxygen_bond_angstrom": 2.003, "share_of_its_oxygens_on_Si": 0.76, "share_of_its_oxygens_on_Hf": 0.65}}, "Si_O_Si_bridges": 39, "oxygens_on_one_Si": 18, "O_O_bonds": 0}, "structure_from_the_learned_potentials": {"cell_angstrom": [10.5, 10.5, 28.0], "elements": "Si O O Si O O O O O O O O O O Si O O O O Si O Si O Si O O O Si O O Si O Si Si O O O O O Si O O Si Si Si Si Si O O O O O O Si Si O O O Si Si Si Si O O O O O O Si Si O O O O Hf O O Hf Hf O O Hf O O O O O Hf Hf O O Hf Hf O O Hf O O O O O Hf O O O Hf Hf Hf O O Hf O O O Hf O O O O O O O O Hf O Hf Hf Hf Hf O O O O O O O O Hf Hf Hf Hf O O O Lu Mg O O Lu O Mg Lu O Mg O O O Lu O O O Mg", "tags": "100111110011010010000000101011011001100100010100000110010011110011111001221221222221111112221121211121212221121212221122112211212111221212221111111111111111111111", "positions_angstrom": [[6.176, 5.802, 9.669], [6.033, 1.217, 6.319], [3.886, 8.082, 8.635], [8.104, 6.226, 13.554], [1.111, 9.885, 14.866], [0.729, 6.181, 11.92], [10.259, 0.289, 9.855], [7.387, 4.769, 9.987], [4.447, 2.524, 8.046], [1.002, 2.716, 5.283], [6.714, 5.373, 13.119], [7.185, 2.331, 10.845], [8.086, 0.843, 8.005], [1.763, 7.739, 9.945], [3.244, 1.565, 8.576], [6.092, 9.52, 7.852], [1.98, 0.028, 11.36], [9.304, 9.105, 8.054], [6.905, 5.936, 6.048], [1.547, 9.244, 5.886], [5.449, 5.414, 8.298], [9.769, 4.477, 8.515], [0.288, 3.91, 7.415], [2.596, 6.413, 6.009], [10.155, 0.676, 12.51], [10.462, 9.365, 5.607], [7.9, 9.986, 10.312], [6.982, 0.121, 7.022], [5.122, 5.428, 10.868], [8.71, 6.591, 12.028], [2.14, 1.703, 5.897], [9.187, 4.071, 11.674], [5.252, 5.888, 12.4], [4.805, 9.402, 8.822], [7.857, 9.764, 5.953], [9.17, 3.136, 9.206], [2.425, 8.02, 12.755], [8.753, 5.523, 7.825], [1.642, 5.239, 5.411], [2.97, 1.337, 11.601], [5.622, 3.816, 6.147], [9.032, 7.354, 5.99], [8.516, 5.862, 6.261], [5.602, 1.65, 15.353], [4.952, 2.414, 6.495], [0.352, 10.348, 11.32], [9.152, 8.893, 6.419], [4.192, 6.049, 5.99], [2.104, 0.169, 5.345], [2.278, 7.878, 5.304], [9.487, 4.816, 5.4], [3.017, 2.001, 10.115], [0.133, 8.762, 11.624], [5.515, 5.344, 6.662], [2.284, 7.912, 8.387], [5.3, 9.653, 10.363], [2.138, 6.531, 7.564], [2.01, 1.713, 7.533], [8.895, 10.33, 9.06], [1.349, 7.663, 11.533], [9.839, 5.576, 11.312], [8.189, 3.483, 10.444], [3.814, 0.082, 8.413], [1.738, 9.137, 7.49], [10.255, 5.436, 9.756], [10.241, 2.434, 14.457], [6.738, 7.262, 9.675], [2.385, 2.161, 12.804], [9.318, 1.246, 13.786], [0.465, 4.179, 5.825], [3.65, 2.209, 5.548], [3.348, 6.532, 15.709], [7.006, 10.123, 22.651], [1.758, 3.112, 22.668], [4.636, 10.043, 16.826], [1.758, 10.117, 22.656], [4.201, 6.609, 22.717], [1.767, 8.193, 18.64], [5.63, 3.112, 21.177], [9.445, 3.116, 22.714], [7.005, 3.119, 22.645], [0.385, 10.117, 21.185], [9.447, 6.619, 22.708], [5.468, 7.483, 12.444], [8.739, 8.727, 17.235], [0.395, 6.659, 18.981], [3.61, 0.774, 18.116], [6.479, 0.561, 11.388], [6.842, 4.808, 18.517], [1.757, 6.619, 22.667], [4.201, 3.107, 22.712], [0.387, 3.118, 21.194], [1.461, 4.755, 18.549], [0.534, 3.063, 19.157], [9.77, 4.867, 20.899], [1.951, 8.061, 14.898], [1.794, 8.365, 20.705], [0.875, 10.067, 18.946], [3.485, 8.66, 17.743], [3.732, 9.197, 15.054], [7.042, 8.366, 20.7], [10.168, 10.181, 16.629], [9.768, 8.368, 20.893], [0.181, 4.81, 16.926], [1.797, 4.869, 20.712], [8.3, 8.367, 22.282], [3.05, 1.36, 22.29], [7.398, 1.58, 18.548], [0.843, 8.314, 16.82], [7.044, 4.875, 20.696], [1.78, 1.497, 18.544], [4.2, 10.109, 22.715], [8.043, 6.364, 18.037], [9.447, 10.117, 22.708], [8.297, 1.367, 22.279], [7.04, 1.368, 20.693], [5.959, 0.093, 15.04], [7.875, 1.72, 13.274], [9.769, 1.37, 20.895], [4.514, 1.36, 20.893], [6.067, 1.643, 16.95], [2.102, 3.716, 15.071], [4.519, 4.863, 20.902], [3.049, 8.359, 22.29], [5.748, 3.092, 19.143], [4.432, 6.782, 17.374], [8.297, 4.867, 22.282], [7.155, 8.285, 18.442], [5.631, 10.113, 21.182], [0.98, 1.238, 16.766], [6.208, 10.115, 18.817], [4.099, 5.252, 13.255], [1.794, 1.372, 20.705], [4.517, 8.361, 20.9], [8.113, 3.397, 18.157], [7.007, 6.618, 22.661], [5.324, 4.923, 17.027], [0.388, 6.618, 21.19], [5.636, 6.613, 21.187], [3.052, 4.86, 22.295], [0.315, 4.478, 15.001], [5.754, 6.723, 19.065], [2.872, 6.313, 18.541], [0.557, 6.497, 14.871], [4.042, 4.486, 15.104], [7.468, 3.562, 13.627], [8.848, 4.946, 14.282], [5.87, 3.053, 14.641], [9.711, 6.832, 16.822], [8.95, 0.72, 17.845], [7.48, 9.38, 14.541], [1.906, 1.503, 14.746], [3.976, 1.584, 15.621], [4.479, 2.567, 17.81], [6.735, 9.639, 12.71], [5.866, 8.293, 16.876], [8.02, 7.484, 14.511], [4.443, 9.208, 13.011], [9.036, 0.073, 14.929], [4.474, 0.791, 12.106], [2.767, 3.362, 17.996], [7.058, 8.262, 11.201]]}, "structure_after_r2SCAN": {"cell_angstrom": [10.5, 10.5, 28.0], "elements": "Si O O Si O O O O O O O O O O Si O O O O Si O Si O Si O O O Si O O Si O Si Si O O O O O Si O O Si Si Si Si Si O O O O O O Si Si O O O Si Si Si Si O O O O O O Si Si O O O O Hf O O Hf Hf O O Hf O O O O O Hf Hf O O Hf Hf O O Hf O O O O O Hf O O O Hf Hf Hf O O Hf O O O Hf O O O O O O O O Hf O Hf Hf Hf Hf O O O O O O O O Hf Hf Hf Hf O O O Lu Mg O O Lu O Mg Lu O Mg O O O Lu O O O Mg", "tags": "100111110011010010000000101011011001100100010100000110010011110011111001221221222221111112221121211121212221121212221122112211212111221212221111111111111111111111", "positions_angstrom": [[6.138, 5.854, 9.653], [6.033, 1.217, 6.319], [3.886, 8.082, 8.635], [7.795, 6.12, 13.444], [0.664, 9.787, 14.771], [0.597, 6.183, 11.878], [10.219, 0.323, 9.835], [7.342, 4.849, 10.067], [4.447, 2.524, 8.046], [1.002, 2.716, 5.283], [6.396, 5.331, 13.003], [7.029, 2.364, 10.709], [8.086, 0.843, 8.005], [1.712, 7.742, 9.915], [3.244, 1.565, 8.576], [6.092, 9.52, 7.852], [1.848, 0.068, 11.463], [9.304, 9.105, 8.054], [6.905, 5.936, 6.048], [1.547, 9.244, 5.886], [5.449, 5.414, 8.298], [9.769, 4.477, 8.515], [0.288, 3.91, 7.415], [2.596, 6.413, 6.009], [9.946, 0.62, 12.485], [10.462, 9.365, 5.607], [7.849, 10.04, 10.32], [6.982, 0.121, 7.022], [4.97, 5.522, 10.743], [8.563, 6.5, 12.037], [2.14, 1.703, 5.897], [9.119, 4.021, 11.656], [4.971, 5.93, 12.283], [4.805, 9.402, 8.822], [7.857, 9.764, 5.953], [9.082, 3.161, 9.17], [2.224, 8.022, 12.699], [8.753, 5.523, 7.825], [1.642, 5.239, 5.411], [2.868, 1.379, 11.604], [5.622, 3.816, 6.147], [9.032, 7.354, 5.99], [8.516, 5.862, 6.261], [5.108, 1.511, 15.166], [4.952, 2.414, 6.495], [0.229, 10.341, 11.303], [9.152, 8.893, 6.419], [4.192, 6.049, 5.99], [2.104, 0.169, 5.345], [2.278, 7.878, 5.304], [9.487, 4.816, 5.4], [2.932, 1.991, 10.103], [-0.002, 8.748, 11.527], [5.515, 5.344, 6.662], [2.284, 7.912, 8.387], [5.263, 9.651, 10.367], [2.138, 6.531, 7.564], [2.01, 1.713, 7.533], [8.856, 10.326, 9.06], [1.208, 7.645, 11.457], [9.721, 5.54, 11.292], [8.094, 3.495, 10.402], [3.814, 0.082, 8.413], [1.738, 9.137, 7.49], [10.222, 5.417, 9.762], [9.845, 2.402, 14.299], [6.704, 7.309, 9.643], [2.281, 2.238, 12.792], [8.974, 1.172, 13.669], [0.465, 4.179, 5.825], [3.65, 2.209, 5.548], [2.87, 6.405, 15.444], [6.359, 9.986, 22.422], [1.111, 2.974, 22.439], [4.128, 9.915, 16.766], [1.111, 9.979, 22.427], [3.554, 6.471, 22.488], [1.152, 8.003, 18.409], [4.983, 2.975, 20.948], [8.798, 2.978, 22.485], [6.358, 2.982, 22.415], [-0.262, 9.98, 20.955], [8.8, 6.482, 22.479], [5.216, 7.511, 12.441], [8.083, 8.642, 16.88], [-0.193, 6.509, 18.852], [3.04, 0.683, 17.916], [6.415, 0.605, 11.42], [6.253, 4.67, 18.287], [1.111, 6.482, 22.438], [3.554, 2.969, 22.483], [-0.26, 2.981, 20.964], [0.81, 4.642, 18.338], [-0.112, 2.939, 18.931], [9.123, 4.729, 20.67], [1.526, 7.978, 14.72], [1.147, 8.227, 20.476], [0.262, 9.919, 18.654], [2.922, 8.513, 17.598], [3.253, 9.146, 14.987], [6.395, 8.229, 20.47], [9.708, 10.055, 16.557], [9.122, 8.231, 20.664], [-0.38, 4.796, 16.694], [1.15, 4.732, 20.482], [7.653, 8.23, 22.052], [2.403, 1.222, 22.061], [6.84, 1.457, 18.359], [0.224, 8.11, 16.608], [6.397, 4.737, 20.466], [1.216, 1.427, 18.348], [3.554, 9.972, 22.486], [7.446, 6.23, 17.721], [8.8, 9.98, 22.478], [7.65, 1.23, 22.05], [6.394, 1.23, 20.464], [5.445, -0.053, 14.837], [7.561, 1.662, 13.07], [9.122, 1.233, 20.666], [3.867, 1.223, 20.664], [5.565, 1.487, 16.752], [1.676, 3.614, 15.016], [3.872, 4.726, 20.673], [2.403, 8.221, 22.061], [5.141, 2.969, 18.912], [3.844, 6.627, 17.146], [7.65, 4.729, 22.053], [6.588, 8.113, 18.19], [4.984, 9.975, 20.953], [0.422, 1.188, 16.575], [5.572, 9.941, 18.548], [3.766, 5.248, 13.023], [1.147, 1.234, 20.476], [3.87, 8.223, 20.67], [7.538, 3.261, 17.965], [6.36, 6.481, 22.432], [4.743, 4.744, 16.791], [-0.259, 6.48, 20.961], [4.989, 6.476, 20.958], [2.406, 4.723, 22.066], [-0.07, 4.41, 14.815], [5.168, 6.561, 18.839], [2.252, 6.16, 18.26], [0.127, 6.404, 14.577], [3.613, 4.332, 14.801], [7.068, 3.482, 13.544], [8.396, 4.846, 14.294], [5.457, 2.889, 14.433], [8.99, 6.737, 16.303], [8.382, 0.542, 17.736], [7.141, 9.271, 14.59], [1.444, 1.406, 14.592], [3.496, 1.555, 15.46], [3.893, 2.495, 17.523], [6.607, 9.616, 12.703], [5.303, 8.101, 16.658], [7.713, 7.35, 14.464], [4.238, 9.264, 13.053], [8.622, 0.069, 14.83], [4.358, 0.816, 12.09], [2.178, 3.24, 17.901], [6.798, 8.365, 11.14]]}, "run_times": ["melt and quench of 2 cells with the learned potential PET-MAD, 64 runs (162 atoms): 2,270 to 4,951 s each on 4 vCPUs (AMD EPYC, Intel Xeon).", "r²SCAN relaxation, 128 runs (162 atoms): 87 to 965 s each on 16 vCPUs (AMD EPYC, Intel Xeon).", "HSE06 single point, 4 runs (162 atoms): 624 to 1,263 s each on 16 vCPUs (AMD EPYC, Intel Xeon)."]}